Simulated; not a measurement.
{"step": "RuO3(OH)* → RuO4* + H*", "face": "RuAl(110)", "about": "Part of a network of reactions for the thermal atomic layer deposition of RuAl on itself. The slab was cut from the crystal at rev-vdW-DF2's lattice (a = 2.993 Å), and is 6.3 Å thick, with its lowest 50% of atoms held and Al and Ru outermost. In rev-vdW-DF2 its surface energy is 42% above that of the lowest face that was tried, (100), at chemical potentials midway between those of the film's equilibria with its two neighbouring solids. In rev-vdW-DF2's tests of this slab with Cl, CO and an adatom, a finer k-mesh than the energies' moved an energy of adsorption by up to 0.007 eV (0.4%), a wider cell (where the site was the same) by 0.01 eV (0.6%), and more held layers by 0.05 eV (2.7%), where the percentages are of those energies' mean size. The clean slab has no moment in rev-vdW-DF2, but r²SCAN+rVV10 has a magnetic state that is 1 meV an atom lower, which isn't used.", "method": "Plane-wave PAW DFT in our DFT code. rev-vdW-DF2 made the structures and vibrations, from starts that learned potentials proposed, and r²SCAN+rVV10, optB88-vdW and RPBE are single points on those structures. optB88-vdW is close kin to rev-vdW-DF2, so their agreement shows little, and RPBE has no dispersion, so it binds large fragments too weakly. A star marks what is adsorbed. Each fragment is alone in its cell on a clean face, where a film that grows is crowded and rough. Energies are electronic, with no zero-point energy unless they say so. The slab is Al32Ru32, with its lowest 32 atoms held, in a cell of 1.01 nm² by 22.5 Å, with a dipole correction. Its k-mesh is 2×2 shifted for structures and 3×3 for energies, which are extrapolated from a Gaussian smearing of 0.2 eV. Each energy had a search for lower electronic states. rev-vdW-DF2's also tested for a magnet, and the other methods have spin only where it found one. Wavenumbers are with the slab held still, so by the reduced mass the stretch of a bond to one of its atoms is too low, by up to about half where that atom is much the lighter. Reactants and products are each at their lowest found, and apart, from runs that aren't among those timed here. For a metal complex that any cycle doses, a whole silane, H2, O2, O3 and N2O, that is only among the forms in which it lands from the gas. Atoms count as bonded within 1.22 times the sum of their covalent radii plus 0.1 Å, and hollows of different stacking aren't told apart.", "search": "The learned potential PET-MAD began 18 scans and 40 guesses with the bonds half made, and refined the lowest, which it also tried at 24 other places. Another learned potential climbed from 32 copies of the lowest tops. DFT tried 3 of the lowest paths, and a lower one may exist. Moves between sites and conformers are taken to be faster than the step. One calculator jumped between all these structures, which is the likely cause of any warning on its trajectory's energy.", "known_errors": ["Against 15 barriers of small molecules on Ru, Rh, Ir and NiAl, derived from measurements (three are those of functionals that match molecular beams, one of them RPBE), the mean absolute error was 0.41 eV (46% of the mean size) in rev-vdW-DF2, 0.50 (55%) in r²SCAN+rVV10, 0.35 (39%) in optB88-vdW and 0.16 (18%) in RPBE. On average rev-vdW-DF2 put the 7 from the gas 0.56 eV (77%) too low, the 5 splittings on the surface 0.29 eV (31%) too low and the 3 recombinations 0.28 eV (22%) too high. In rev-vdW-DF2, 29 differences between them of over 0.2 eV (0.87 on average) were 58% off, and 86% had the right sign. So rev-vdW-DF2 missed our pass mark (0.2 eV and 25%, with differences under 50% off and 85% right in sign). RPBE met it. Trends between faces are barely tested. No measured case had a halogen, a precursor or a large ligand, or was on Mo or a silicide.", "In all 26 whole reactions that were checked against tabulated enthalpies (of metal halides, carbonyls and RuO₄), all four methods put the way from the gaseous precursor to the film too far uphill, by a mean 1.6 to 1.9 eV a molecule (47% to 57% of the mean size). Their spread doesn't show this error, and how it's shared among the steps is unknown.", "A random 162 steps were searched again on PET-MAD alone, about three times as hard and from another seed. In rev-vdW-DF2 its top was over 0.1 eV lower (about 14% of a typical barrier) in 24, and that much higher in 11. Only 10 of the lower ones were converged saddles that lead to the products, and those were at most 0.5 eV lower.", "As a test of the program alone, VASP made r²SCAN+rVV10 single points on the same structures for 1099 steps of smaller fragments without spin. Its barriers differed from our DFT code's by a mean 0.004 eV (0.6% of their mean size), and by at most 0.03."], "outcome": "The top is a saddle that was converged on DFT's forces, with a negative curvature along its mode. DFT relaxations from its two sides gave the structures before and after it. Those could stop at 0.05 eV/Å, so either may be a shelf and no true minimum.", "top_above_the_reactants_eV": {"rev-vdW-DF2": 0.9, "r²SCAN+rVV10": 0.97, "optB88-vdW": 0.88, "RPBE": 1.25, "range": "0.37 eV, 37% of their mean size (0.09 eV without RPBE)"}, "reaction_energy_eV": {"rev-vdW-DF2": -0.68, "r²SCAN+rVV10": -0.78, "optB88-vdW": -0.72, "RPBE": -0.29, "range": "0.49 eV, 79% of their mean size (0.10 eV without RPBE)", "signs": "agree"}, "rates": {"about": "By transition-state theory, at kT/h over the highest in free energy of the top and the two sides, with no tunnelling, diffusion or count of equivalent paths. Where two fragments meet, a constant is per site, and is to be multiplied by both coverages. The adsorbate's atoms vibrate harmonically on a rigid slab, with imaginary modes and those under 50 cm⁻¹ raised to that, which understates the entropy of what is loosely bound.", "°C": [200, 300, 400], "forward": {"rev-vdW-DF2_zero_point_change_to_the_top_eV": -0.2, "rev-vdW-DF2_prefactor_over_the_top_at_300_°C_per_s": "3.9e+12", "log10_rate_constant_per_s": {"rev-vdW-DF2": [5.1, 6.5, 7.4], "r²SCAN+rVV10": [4.4, 5.9, 6.9], "optB88-vdW": [5.3, 6.6, 7.6], "RPBE": [1.4, 3.4, 4.8], "range": [3.9, 3.2, 2.8], "range_without_RPBE": [0.9, 0.7, 0.7]}}, "backward": {"rev-vdW-DF2_zero_point_change_to_the_top_eV": -0.09, "rev-vdW-DF2_prefactor_over_the_top_at_300_°C_per_s": "2.9e+13", "log10_rate_constant_per_s": {"rev-vdW-DF2": [-2.5, 0.4, 2.4], "r²SCAN+rVV10": [-4.3, -1.1, 1.1], "optB88-vdW": [-2.7, 0.2, 2.3], "RPBE": [-2.1, 0.7, 2.6], "range": [2.2, 1.8, 1.5], "range_without_RPBE": [1.8, 1.5, 1.3]}}}, "in_rev-vdW-DF2": {"apart": {"RuO3(OH)*": "Ru to 2 Al and 2 Ru; O to 2 Al and 1 Ru (×3)", "RuO4*": "Ru to 2 Al and 2 Ru; O to 2 Al and 1 Ru (×4)", "H*": "H to 2 Ru"}, "along_the_path": {"before": {"eV_against_the_top_on_the_structures_mesh": -0.88, "parting_O2–H3_Å": 0.98, "bonded": "Ru to 2 Al and 2 Ru; O to 2 Al; O to 2 Al and 1 Ru (×3)"}, "top": {"eV_against_the_top_on_the_structures_mesh": 0.0, "parting_O2–H3_Å": 1.32, "bonded": "Ru to 2 Al and 2 Ru; O to 2 Al; H to 1 Ru; O to 2 Al and 1 Ru (×3)"}, "after": {"eV_against_the_top_on_the_structures_mesh": -1.27, "parting_O2–H3_Å": 2.97, "bonded": "Ru to 2 Al and 2 Ru; O to 2 Al and 1 Ru (×4); H to 1 Ru"}}, "at_the_top": {"bonds_to_the_slab_Å": {"Ru1–Ru(s)": [2.45, 2.46], "Ru1–Al(s)": [2.7, 2.91], "O2–Al(s)": [1.96, 2.0], "H3–Ru(s)": [1.9], "O4–Al(s)": [1.89, 1.9], "O4–Ru(s)": [2.19], "O5–Al(s)": [1.9, 1.91], "O5–Ru(s)": [2.32], "O6–Al(s)": [1.88, 1.96], "O6–Ru(s)": [2.18]}, "own_bonds_Å": {"Ru1–O2": 2.25, "Ru1–O4": 2.23, "Ru1–O5": 2.11, "Ru1–O6": 2.2}, "bader_charge_e": -4.54, "bader_charges_e": {"Ru1": 0.75, "O2": -1.29, "H3": 0.17, "O4": -1.41, "O5": -1.38, "O6": -1.38}, "work_function_eV": {"clean": 4.91, "with_it": 4.89}, "d_band_centre_of_the_bonded_atoms_when_clean_eV": -0.83, "largest_move_of_a_slab_atom_Å": 0.46, "wavenumbers_cm-1": "1391i 106 145 155 198 263 276 296 342 364 370 387 412 419 448 475 594 1008", "structure_Å": "Ru1 0.00 0.00 1.70; O2 2.24 0.07 1.48; H3 3.25 -0.77 1.45; O4 -0.67 2.09 1.34; O5 0.49 -2.02 1.32; O6 -2.17 -0.13 1.34; Al(s) -2.11 1.44 0.31; Al(s) 1.75 -1.28 0.09; Ru(s) -1.04 -1.17 -0.20; Ru(s) 0.68 1.36 -0.22; Al(s) 3.19 1.21 0.20; Ru(s) 4.33 -1.18 -0.06; Al(s) -0.27 3.65 0.32; Al(s) -0.02 -3.47 0.22; Al(s) -3.52 -1.06 0.27"}}, "run_times": ["a search for a fragment's poses with the learned potential PET-MAD (70 atoms): 501 s on 16 vCPUs (AMD EPYC).", "a search for a step's saddles with the learned potential PET-MAD (70 atoms): 885 s on 16 vCPUs (Intel Xeon).", "rev-vdW-DF2 search for a saddle and its ends in our DFT code, with the learned potential PET-MAD choosing the steps, 2 runs (70 atoms): 541 to 729 s each on 16 vCPUs (AMD EPYC, Intel Xeon).", "rev-vdW-DF2 relaxation of a slab in our DFT code (64 atoms): 22 s on 16 vCPUs (AMD EPYC).", "rev-vdW-DF2 single point on a slab in our DFT code, with a search for lower electronic states, 3 runs (64 to 70 atoms): 40 to 566 s each on 16 vCPUs (AMD EPYC, Intel Xeon).", "r²SCAN+rVV10 single point on a slab in our DFT code, with a search for lower electronic states, 2 runs (64 to 70 atoms): 60 to 232 s each on 16 vCPUs (AMD EPYC, Intel Xeon).", "optB88-vdW single point on a slab in our DFT code, with a search for lower electronic states, 2 runs (64 to 70 atoms): 28 to 61 s each on 16 vCPUs (AMD EPYC, Intel Xeon).", "RPBE single point on a slab in our DFT code, with a search for lower electronic states, 2 runs (64 to 70 atoms): 22 to 28 s each on 16 vCPUs (AMD EPYC, Intel Xeon).", "searches for saddles and their ends with a learned potential, and not DFT (70 atoms): 18 s on one shared H100.", "rev-vdW-DF2 force constants of an adsorbate by finite differences in our DFT code (70 atoms): 611 s on 16 vCPUs (Intel Xeon)."]}